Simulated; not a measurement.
{"formula": "Ba2Pd4In3Sn", "space_group": "P-4m2", "property": "surface energy and work function", "of": {"face": "(1 0 0)", "terminations": ["BaPd2InSn, with BaPd2In2 at 2.41 Å beneath it as cut", "BaPd2In2, with BaPd2InSn at 2.41 Å beneath it as cut"]}, "method": {"name": "r²SCAN on a slab", "program": "dft", "known_error": "In our r²SCAN tests, work functions were 0.2 eV too low on average and up to 0.7 (37 faces of 16 crystals), and five elements' mean surface energies within 21% of measurement; compounds' are untested."}, "notes": ["The surface stress is rough: in our test on one face of a metal, it went from 0.8 to 1.9 N/m with the mesh and the thickness.", "The cut breaks 11.7 Ba–Pd (3.50 to 3.71 Å), 9.8 Ba–In (3.65 to 3.67 Å), 5.9 Pd–In (2.72 to 2.75 Å), 2.0 Ba–Sn (3.67 Å) and 2.0 Pd–Sn (2.75 Å) bonds per nm², for the two new faces together.", "The slab's two sides differ, so its energy and stress are their means, and any pair of numbers is in the order of the terminations.", "The slab is bare and stoichiometric. A learned potential (PET-OMat) chose its cut and starting positions, from which r²SCAN relaxed it, with its middle held. A reconstruction may have been missed, and no other thickness was tried.", "The values leave out spin–orbit coupling."], "structure": {"cell": {"a": 4.826, "c": 10.595}, "sites": [["Ba", "2g", 0, 0.5, 0.239], ["Pd", "1a", 0, 0, 0], ["Pd", "1b", 0.5, 0.5, 0], ["Pd", "2g", 0, 0.5, 0.6235], ["In", "1c", 0.5, 0.5, 0.5], ["In", "2g", 0, 0.5, 0.8822], ["Sn", "1d", 0, 0, 0.5]], "relaxed_in": "r²SCAN", "starting_structure": "a calculated one from the Alexandria database", "slab": {"atoms": 30, "thickness_A": 14.5, "surface_cell": {"a": 4.83, "b": 10.6, "gamma": 90.0}}}, "values": {"mean_surface_energy_J_per_m2": 0.77, "work_function_eV": [3.5, 3.48], "mean_tensile_surface_stress_averaged_over_directions_N_per_m": 0.7, "outer_atoms_move_out_from_slab_middle_A": [{"Ba": 0.0, "Pd": {"least": -0.31, "greatest": -0.12}, "In": 0.16, "Sn": -0.06}, {"Ba": -0.09, "Pd": -0.26, "In": {"least": 0.02, "greatest": 0.18}}]}, "ground_state": {"method": "r²SCAN", "program": "dft", "energy_above_hull_meV_per_atom": 23, "magnetic_order": "none"}, "run_times": {"this_property": ["The learned potential PET-OMat, first guess at the structure, which DFT may not use (10 atoms): 11 s on 4 vCPUs (AMD EPYC).", "The learned potential PET-OMat, screening and relaxations of candidate slabs, 3 runs (at most 112 atoms): from 48 s (1 face) to 7.0 min (13 faces) on 16 vCPUs (AMD EPYC), summing to 8.9 min.", "r²SCAN relaxation in a fixed cell, 5 runs (cell with vacuum): from 22 s (20 atoms, 36 k-points, 4 steps) to 1.9 min (30 atoms, 32 k-points, 5 steps) on 16 vCPUs, summing to 5.9 min.", "r²SCAN single point, 8 runs: from 19 s (20 atoms, 64 k-points, cell with vacuum) to 1.7 min (30 atoms, 60 k-points, cell with vacuum) on 16 vCPUs, summing to 8.5 min.", "r²SCAN single point (10 atoms, 144 k-points, cell with vacuum): 2.0 min on 4 vCPUs (Intel Xeon).", "Together these used 6.4 vCPU-hours.", "These runs were for 5 cuts of its faces together."]}}